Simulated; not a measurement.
{"formula": "Li2NiO3", "space_group": "C2/m", "property": "lattice thermal conductivity", "of": {"temperature_K": 300}, "method": {"name": "the phonons' Boltzmann equation with three-phonon, four-phonon and isotope scattering, and wave-like tunnelling between branches, on forces from r²SCAN+U", "program": "The DFT code, phono3py 4.13 and FourPhonon 1.3, with our own scripts for the force constants", "known_error": "In our test of r²SCAN near 300 K on 44 crystals that are bonded in three dimensions, it lay typically 13% above single crystals' measured values and 50% above polycrystals', and one in ten was off by a factor of 2."}, "notes": ["The conductivity is a mean over directions, for the perfect lattice as it is at 0 K, whether or not that survives to this temperature.", "The force constants were fitted to the forces in 118 randomly displaced supercells, with Born charges found by perturbation theory with r²SCAN+U.", "The strongest bonds set the cubic forces' share, which says little of a loosely held atom.", "The carriers' medians are weighted by the heat that each mode carries, and that of the free path needn't be the product of the other two. These medians follow whichever modes still carry the heat, so more scattering can raise them.", "Branches are counted from the lowest at each wavevector.", "The phonons' mesh has 810 wavevectors, and a listed mode's share of the heat is that of all its equivalent wavevectors together. The modes nearest Γ also stand for the longer waves that the mesh misses, so their shares, and those of the lowest frequencies, depend on the mesh.", "Tunnelling between branches is in the conductivity, and is left out of the shares of the heat and of the medians.", "The crystal is taken as perfectly ordered, and any mixing of its elements on one kind of site, as in a solid solution, would usually lower the conductivity, and greatly if their masses differ widely.", "An element's sites are numbered in the order in which the structure lists them.", "Wavevectors q are in the reciprocal axes of the conventional cell.", "The remaining notes are on the crystal's structure and ground state.", "In a compound of low-spin Fe, Co or Ni without moments, the gap in r²SCAN+U can be too wide as well as too narrow."], "structure": {"cell": {"a": 4.838, "b": 8.369, "c": 4.943, "beta": 109.28}, "sites": [["Li", "2a", 0, 0, 0], ["Li", "2d", 0, 0.5, 0.5], ["Li", "4g", 0, 0.3374, 0], ["Ni", "4h", 0, 0.1669, 0.5], ["O", "4i", 0.2185, 0, 0.725], ["O", "8j", 0.2469, 0.1787, 0.2781]], "relaxed_in": "r²SCAN+U (U = 2.4 eV on Ni)", "starting_structure": "a calculated one from the Materials Project"}, "values": {"conductivity_W_per_m_K": 12, "conductivity_by_axis_W_per_m_K": {"a": 16, "b": 14, "c": 8.8}, "principal_conductivities_W_per_m_K": [8.0, 14, 16], "isotopically_pure_conductivity_W_per_m_K": 13, "conductivity_in_100_nm_grains_W_per_m_K": 9.1, "conductivity_by_axis_within_one_100_nm_grain_W_per_m_K": {"a": 11, "b": 11, "c": 6.0}, "frequency_below_which_heat_is_carried_in_100_nm_grains_cm-1": {"50%": 150, "90%": 366}, "percent_of_heat_by_the_lowest_three_branches_in_100_nm_grains": 80, "lattice_thermal_diffusivity_mm2_per_s": 3.4, "isochoric_heat_capacity_MJ_per_m3_K": 3.7, "heat_carriers": {"median_free_path_nm": 25, "median_speed_km_per_s": 4.7, "median_lifetime_ps": 4.9, "percent_of_heat_capacity_that_carries_half_the_heat": 1.4}, "frequency_below_which_heat_is_carried_cm-1": {"50%": 134, "90%": 323}, "percent_of_heat_by_frequency_cm-1": {"0 to 50": 6, "50 to 100": 27, "100 to 150": 26, "150 to 200": 21, "200 to 250": 6, "250 to 300": 2, "300 to 350": 3, "350 to 400": 3, "400 to 450": 1, "over 450": 4}, "percent_of_heat_by_branch": {"1": 18, "2": 36, "3": 32, "4": 1, "5": 1, "6": 1, "7 to 36": 12}, "modes_that_carry_the_most_heat": [{"branch": 3, "at": "q = (1/9, 0, 0)", "equivalent_wavevectors": 2, "frequency_cm-1": 67, "speed_km_per_s": 8.2, "lifetime_ps": 31, "percent_of_heat": 3.3}, {"branch": 2, "at": "q = (1/9, 0, −1/9)", "equivalent_wavevectors": 2, "frequency_cm-1": 46, "speed_km_per_s": 5.0, "lifetime_ps": 68, "percent_of_heat": 2.9}, {"branch": 3, "at": "q = (0, 0, 1/9)", "equivalent_wavevectors": 2, "frequency_cm-1": 58, "speed_km_per_s": 7.2, "lifetime_ps": 26, "percent_of_heat": 2.2}, {"branch": 2, "at": "q = (0, 1/5, 1/9)", "equivalent_wavevectors": 4, "frequency_cm-1": 56, "speed_km_per_s": 5.0, "lifetime_ps": 27, "percent_of_heat": 1.9}, {"branch": 3, "at": "q = (1/9, 1/5, −1/9)", "equivalent_wavevectors": 4, "frequency_cm-1": 97, "speed_km_per_s": 7.9, "lifetime_ps": 11, "percent_of_heat": 1.9}, {"branch": 3, "at": "q = (0, 1/5, 0)", "equivalent_wavevectors": 2, "frequency_cm-1": 68, "speed_km_per_s": 8.4, "lifetime_ps": 15, "percent_of_heat": 1.8}, {"branch": 3, "at": "q = (1/9, 1/5, 0)", "equivalent_wavevectors": 4, "frequency_cm-1": 94, "speed_km_per_s": 8.1, "lifetime_ps": 8.2, "percent_of_heat": 1.5}, {"branch": 2, "at": "q = (1/9, 1/5, 0)", "equivalent_wavevectors": 4, "frequency_cm-1": 59, "speed_km_per_s": 5.1, "lifetime_ps": 18, "percent_of_heat": 1.3}], "heat_capacity_weighted_anharmonic_linewidth_percent_of_frequency": 2.0, "cubic_forces_at_classical_thermal_displacements_percent_of_harmonic": 15, "four_phonon_percent_of_heat_carrying_phonons_scattering": 13, "tunnelling_percent_of_conductivity": 5}, "ground_state": {"method": "r²SCAN+U", "program": "dft", "energy_above_hull_meV_per_atom": 0, "magnetic_order": "none"}, "notes_on_the_results": {"notes": ["The direction of the lowest principal value lies 1° from the normal to a and b.", "The conductivity would be 21% higher without four-phonon scattering, and unchanged in the relaxation-time approximation.", "Our own correction for the longest sound waves, which phono3py's mesh samples poorly, gives 10% of the conductivity.", "The grains' walls are taken to scatter every phonon. The conductivity in grains includes 0.57 W/(m K) of tunnelling, which was calculated again with the walls' scattering added to the modes' widths. The values by axis within one grain include tunnelling.", "Tunnelling isn't calculated again for the mean values without four-phonon scattering and with one isotope of each element, but is held at 0.57 W/(m K).", "By the fitted force constants, the lowest optical mode at Γ is 219 cm⁻¹, with 91% of its kinetic energy on Li (60% on Li3 and 31% on Li1); and the lowest mode of the waves that double the cell, at q = (0, 0, 1/2), is 96 cm⁻¹, moving the atoms mostly along b, with 56% of its kinetic energy on Ni and 41% on O (27% on O2 and 14% on O1). A mode can be low because its atoms are heavy, so these shares needn't show which atom is held most loosely.", "A separate calculation of its harmonic spectrum, by frozen waves, found no imaginary mode at its own wavevectors."]}, "run_times": {"this_property": ["Drawing of randomly displaced supercells: 3 s on 4 vCPUs (AMD EPYC).", "r²SCAN+U single point, 98 runs: from 6 s (48 atoms, 18 k-points) to 32 s (60 atoms, 50 k-points) on 16 vCPUs, summing to 19 min.", "r²SCAN+U single point, 24 runs (36 atoms): from 13 s (16 k-points) to 22 s (24 k-points) on 4 vCPUs (AMD EPYC), summing to 7.2 min.", "r²SCAN+U DFPT permittivity and Born charges with their ground state (12 atoms, 180 k-points, 6×6×6 k-mesh for the field's response in a reduced basis, 800-point k-mesh for the sum of the electric susceptibility): 1.7 min on 16 vCPUs (AMD EPYC).", "phono3py and FourPhonon, phonon Boltzmann transport with three-phonon scattering and randomly sampled four-phonon processes, after a fit of force constants to given forces (12 atoms, 810 three-phonon q-points): 7.5 min on 16 vCPUs (Intel Xeon).", "Together these used 7.9 vCPU-hours."]}}